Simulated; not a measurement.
{"formula": "BaAg2Se2", "space_group": "C2/c", "property": "relaxed structure and formation energy", "method": {"name": "r²SCAN+rVV10", "program": "dft"}, "notes": ["A learned potential took the relaxation's first steps, and DFT finished it. No distortion of lower symmetry was looked for, except any that an order of spins or orbitals brings, so the crystal may be unstable against one.", "The hull is built from a list of measured and predicted phases of these elements, in the same method. Most of those were relaxed by a learned potential and then loosely by DFT, which in a few left the potential's cell as it was.", "In our tests the cohesive energies of 22 transition metals missed by 0.4 eV per atom on average, and a compound carries its elements' errors in proportion.", "A label such as Se1 counts that element's sites, in the structure's order.", "The formation energy is relative to fcc Ag, bcc Ba and trigonal Se.", "r²SCAN+rVV10 puts Cu's and Ag's filled d levels too high, so such a compound's gap is typically 0.6 to 1.1 eV too narrow, and can close."], "structure": {"cell": {"a": 5.086, "b": 16.735, "c": 6.633, "beta": 96.84}, "sites": [["Ag", "8f", 0.2347, 0.065, 0.1504], ["Ba", "4e", 0, 0.3183, 0.25], ["Se", "4e", 0, 0.6928, 0.25], ["Se", "4e", 0, 0.9354, 0.25]], "relaxed_in": "r²SCAN+rVV10", "before_relaxation": {"source": "a calculated one from the Alexandria database", "space_group": "C2/c", "cell": {"a": 5.174, "b": 16.945, "c": 6.809, "beta": 98.36}, "sites": [["Ag", "8f", 0.2267, 0.0706, 0.1463], ["Ba", "4e", 0, 0.322, 0.25], ["Se", "4e", 0, 0.6959, 0.25], ["Se", "4e", 0, 0.9406, 0.25]]}}, "values": {"formation_energy_eV_per_atom": -0.992, "energy_above_hull_meV_per_atom": 55, "cohesive_energy_eV_per_atom": 3.79, "band_gap_eV": 1.42, "gap_is_direct": false, "least_direct_gap_eV": 1.5, "density_g_per_cm3": 6.05, "volume_Å3_per_atom": 28.03, "magnetic_order": "none", "dimensions_of_bonding": 3, "is_polar": false, "nearest_neighbours_Å": {"Ag–Se": 2.57, "Ba–Se": 3.21}, "neighbours": {"Ag": "3 Se (1 at 2.57, 1 at 2.60 and 1 at 2.78 Å) and 2 Ag at 2.86 Å [AgSe₃, flat, with angles of 95, 114 and 151°]", "Ba": "6 Se (2 at 3.21, 2 at 3.30 and 2 at 3.32 Å) [BaSe₆ octahedron, angles 77 to 105°]", "Se1": "2 Ag at 2.57 Å (68° apart) and 4 Ba (2 at 3.30 and 2 at 3.32 Å)", "Se2": "4 Ag (2 at 2.60 and 2 at 2.78 Å) and 2 Ba at 3.21 Å"}, "shortest_distances_of_other_pairs_Å": {"Ag–Ba": 3.68}, "lowest_mixture_of_other_formulas": [{"formula": "BaAg8Se5", "space_group": "P2_1/m", "share_of_atoms": 0.7, "formation_energy_eV_per_atom": -0.454, "structure_is_by_analogy": true}, {"formula": "BaSe", "space_group": "Fm-3m", "share_of_atoms": 0.3, "formation_energy_eV_per_atom": -2.395, "structure_is_from": "the Materials Project"}], "energy_above_that_mixture_meV_per_atom": 45}, "notes_on_the_results": {"notes": ["Through its 3 Se, Ag shares edges with 1 Ag and 1 Ba, and corners with 5 Ag (Ag–Se–Ag 67 to 180°) and 6 Ba. Through its 6 Se, Ba shares edges with 2 Ag and 6 Ba, and corners with 12 Ag and 2 Ba (Ba–Se–Ba 174°).", "The crystal lies 55 meV per atom above another structure of this formula, one built by analogy with a form of BaAg₂Te₂, in space group Pnma. That structure has a formation energy of −1.047 eV per atom and 25.5 Å³ per atom, and is listed with 20 atoms in its primitive cell. On its own mesh of k-points, that structure's gap is 0.7 eV in r²SCAN+rVV10 (a full calculation, which looks between those k-points, may find it up to 1 eV narrower, or closed).", "No moments survive from a start with parallel spins.", "The band gap is indirect, from a point near k = (0.28, 0, −0.3) to Γ. The least direct gap lies at Γ. Here k is in the reciprocal axes of the conventional cell."], "on_the_method": {"known_error": "On compounds with a large volume per atom in our tests, it missed measured formation enthalpies by 0.06 eV per atom and volumes by 1.7% on average. Its competing phases and elements may have used any of our builds. Put on one zero, their energies agreed within 0.13 meV per atom in nine of ten, but about one magnetic run in fifty ended in another state."}}, "run_times": {"relaxation_and_ground_state": ["The learned potential PET-MAD, first guess at the structure, which DFT may not use (10 atoms): 18 s on 4 vCPUs (Intel Xeon).", "r²SCAN+rVV10 single point (10 atoms, 36 k-points, spin-polarised): 12 s on 4 vCPUs (AMD EPYC).", "r²SCAN+rVV10 single point (10 atoms, 162 k-points): 10 s on 16 vCPUs (AMD EPYC).", "r²SCAN+rVV10 relaxation (10 atoms, 36 k-points, 5 steps): 11 s on 16 vCPUs (AMD EPYC).", "r²SCAN+rVV10 single point with band energies (10 atoms, 36 k-points, bands at 101 k-points): 16 s on 16 vCPUs (AMD EPYC).", "r²SCAN+rVV10 single point with band energies, 2 runs (10 atoms, 36 k-points): 12 s (bands at 15 k-points) and 16 s (bands at 24 k-points) on 4 vCPUs (AMD EPYC).", "Together these used 14 vCPU-minutes."]}}